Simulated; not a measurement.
{"formula": "PbS", "space_group": "Fm-3m", "property": "relaxed structure and ground state", "method": {"name": "MS2", "program": "VASP 6.6.1", "in_general": "The crystal is relaxed with density functional theory in VASP, a plane-wave PAW code, using MS2, a meta-GGA functional, with spin. DFT starts from a learned potential's guess (PET-MAD or PET-OMat) where that lies near the starting structure, and from the starting structure too where the guess goes far. A few collinear magnetic orders are tried wherever a moment survives, and the relaxation keeps the starting symmetry unless such an order lowers it. All this is at 0 K, for perfectly ordered crystals, without zero-point energy, spin–orbit coupling, a Hubbard U or long-range dispersion forces. VASP gives the energies, forces and stresses, and our own optimiser moves the atoms and the cell, with the stress corrected for the finite cutoff. In our tests, runs on one structure settled in states up to 0.17 eV per atom apart, and volumes were up to 8% too small.", "caveats": ["Spin–orbit coupling, which is left out, may narrow or close this gap. In our tests on 186 insulators with lead, pooled over methods from PBE and r²SCAN to hybrids and G₀W₀, it took 0.3 eV off the gap in the median, and up to 1.4."]}, "structure": {"cell": {"a": 5.938}, "sites": [["Pb", "4a", 0, 0, 0], ["S", "4b", 0.5, 0.5, 0.5]], "relaxed_in": "MS2", "starting_structure": "a measured one from the Crystallography Open Database", "before_relaxation": {"space_group": "Fm-3m", "cell": {"a": 5.93}, "sites": [["Pb", "4a", 0, 0, 0], ["S", "4b", 0.5, 0.5, 0.5]]}}, "values": {"volume_Å3_per_atom": 26.17, "density_g_per_cm3": 7.59, "formation_energy_eV_per_atom": -0.523, "band_gap_eV": 0.47, "least_direct_gap_eV": 0.47, "magnetic_order": "none"}, "measured": ["Measured at 250 K: a = 5.930 Å (Noda et al., Acta Crystallographica C, 1987; COD 9013402). The relaxed volume is 0.4% larger."], "notes_on_the_results": {"notes": ["Relaxed PbS: space group Fm-3m, 2 atoms in the primitive cell, 26.17 Å³ per atom, 7.59 g/cm³", "Neighbours: Pb has 6 S at 2.97 Å [PbS₆ octahedron]. S has 6 Pb at 2.97 Å.", "Formation energy: −0.523 eV per atom, from fcc Pb (space group Fm-3m) and orthorhombic S₈ (space group Fddd).", "Magnetism: no moments survive from a start with parallel spins.", "Band gap (MS2): 0.47 eV, direct, at L. Spin–orbit coupling, which is left out, may narrow or close this gap. In our tests on 186 insulators with lead, pooled over methods from PBE and r²SCAN to hybrids and G₀W₀, it took 0.3 eV off the gap in the median, and up to 1.4."]}, "run_times": {"this_calculation": ["VASP, MS2 single point (2 atoms, 5×5×5 k-mesh, spin-polarised, light settings): 18 s on 4 vCPUs (Intel Xeon).", "The learned potential PET-OMat, finite-difference Hessian to precondition DFT's relaxation, 2 runs (2 atoms): 8 to 9 s each on 4 vCPUs (AMD EPYC).", "VASP, MS2 relaxation, 2 runs (2 atoms, 3 steps): 47 s (5×5×5 k-mesh) and 50 s (7×7×7 k-mesh) on 4 vCPUs.", "VASP, MS2 single point with band energies (2 atoms, 6×6×6 k-mesh, bands at 49 k-points): 55 s on 4 vCPUs (AMD EPYC).", "Together these used 12 vCPU-minutes."]}}